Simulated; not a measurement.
{"formula": "Rb2SbB3O8", "space_group": "P2_1/c", "property": "point defect", "of": {"defect": "Dy on Rb's site", "site": ["Rb", "4e", 0.2103, 0.0995, 0.416]}, "method": {"name": "r²SCAN supercell at one k-point, searched from several starting structures in PBEsol, corrected for its size, and set against HSE06's band edges, with the 4f electrons of Dy held in the core, as many as Dy³⁺ has", "program": "VASP 6.6.1, with our DFT code for the band edges and the permittivity, and pydefect 0.10.1 for the correction", "known_error": "This sort of defect wasn't checked systematically, but donors' levels deeper than 0.1 eV were 0.4 eV from measured ones on average, and anion vacancies' 0.6 eV; any level at which the 4f shell of Dy gains or loses an electron is missing, and so is any charge that needs one; formation energies were 0.5 eV off for Schottky and Frenkel pairs, nearly all in halides, and a like calculation of neutral oxygen vacancies was 0.8 eV off."}, "notes": ["The remaining notes are on the crystal's structure and ground state.", "The gap in r²SCAN is typically 20 to 30% too narrow, by our tests."], "caution": "Some of these results are doubtful; see the notes after them.", "structure": {"cell": {"a": 5.97, "b": 11.368, "c": 11.376, "beta": 103.67}, "sites": [["Rb", "4e", 0.2103, 0.0995, 0.416], ["Rb", "4e", 0.2504, 0.0977, 0.0175], ["Sb", "4e", 0.3695, 0.6902, 0.7193], ["B", "4e", 0.0989, 0.1666, 0.7073], ["B", "4e", 0.2423, 0.7405, 0.4468], ["B", "4e", 0.3332, 0.5237, 0.2046], ["O", "4e", 0.0155, 0.736, 0.9015], ["O", "4e", 0.0479, 0.6526, 0.7068], ["O", "4e", 0.1507, 0.0499, 0.6631], ["O", "4e", 0.2907, 0.641, 0.1806], ["O", "4e", 0.3094, 0.2276, 0.7701], ["O", "4e", 0.3078, 0.6614, 0.5416], ["O", "4e", 0.4159, 0.7153, 0.8979], ["O", "4e", 0.4506, 0.5175, 0.7403]], "relaxed_in": "r²SCAN", "starting_structure": "a measured one from the Crystallography Open Database"}, "values": {"host_band_gap_eV": 5.67, "stable_charges": [2, 0], "further_charges_may_be_stable": true, "transition_levels": [{"charges": "+2/0", "above_valence_band_eV": 2.88, "below_conduction_band_eV": 2.79}], "formation_energy_with_fermi_level_at_valence_band_top_eV": {"+2": -3.0, "+1": 0.3, "0": 2.77}, "formation_energy_with_fermi_level_in_mid_gap_eV": 2.67, "growth_for_these_energies": {"favours_the_defect": "most", "chemical_potentials_from_elements_at_0_K_eV": {"Dy": -7.1, "Rb": -2.17}, "in_equilibrium_with": ["solid Rb₂B₄O₇ from the Materials Project", "solid Sb₂O₃ from the Materials Project", "solid DyBO₃ (structure by analogy)"]}, "capture_of_a_carrier": {"charge_before": 1, "captures": "electron", "zero_phonon_line_eV": 3.2, "relaxation_energy_eV": 1.6, "mean_phonon_energy_meV": 70, "huang_rhys_factor": null, "classical_barrier_to_nonradiative_capture_eV": 0.4, "emission_peak_if_radiative_eV": 1.6, "emission_width_at_300_K_eV": 0.84}}, "ground_state": {"method": "r²SCAN", "program": "our DFT code", "energy_above_hull_meV_per_atom": 0, "magnetic_order": "none"}, "notes_on_the_results": {"notes": ["Charges from +2 to 0 were calculated, in a supercell of 112 atoms whose images lie 11.5 Å apart. There, at one mean-value k-point, away from Γ, VASP relaxed 13 defect structures with PBEsol, and then, with r²SCAN, the best at each charge that the defect held. A relaxation stops, often at its first step in the second functional, once it is predicted to gain under 4 meV more in the first or 8 meV in the second, and that gain is counted. One that runs out of steps may have up to 50 meV left. The size correction (after Kumagai and Oba) uses a static permittivity of 6.2 to 7.1 by axis. Of two sites it is on the one that is lowest at a charge of +2, by 0.63 eV in PBEsol. Its other charges were started only there, and on another site its levels may differ.", "Aligned by the mean electrostatic potential, HSE06's valence-band top lies 0.85 eV below r²SCAN's, and its conduction-band bottom 0.36 eV above r²SCAN's, whose gap is 4.46 eV with the supercell's settings. These values leave out spin–orbit coupling, which hardly changes the ground state's gap. Unless it is said below, a deep level stays put while those edges move, so its depth changes by that edge's shift.", "The level (+2/0) takes more than one electron at once (negative U), and there the charge +1 lies 0.42 eV higher.", "At a charge of +2, it has 7 O at 2.31 to 3.10 Å and 1 B at 2.89 Å, where Rb had 7 O at 2.72 to 3.14 Å and 1 B at 3.32 Å (of which 1 O is now 3.47 Å away), and lies 0.8 Å off the site. At a charge of 0, it has 7 O at 2.10 to 2.96 Å and 1 B at 3.03 Å, where Rb had 7 O at 2.72 to 3.14 Å and 1 B at 3.32 Å (of which 1 O is now 3.24 Å away), and one O atom has moved 2.0 Å towards the defect's site.", "At a charge of +1 the defect can capture an electron from the conduction-band bottom, which frees 3.20 eV. The atoms then move, by 5.6 amu^½ Å in mass-weighted distance, and give 1.60 eV to phonons, so the emission peaks at 1.60 eV. Of that relaxation, 0.32 eV is the correction for the cell's size, mostly for the ions' polarisation beyond it. The motion and its forces are only those within the cell. By the forces that set off that motion, the phonons' mean energy is 70 meV, and so the Huang–Rhys factor is 23. That makes the band 0.79 eV wide at half its height in the cold, and 0.84 eV at 300 K. The two states' parabolas cross 0.40 eV up, which is the classical barrier to capture without light. Any error in HSE06's gap passes into these energies. This capture is at the level (+1/0), 2.47 eV above the valence-band top and 3.20 eV below the conduction-band bottom. That isn't among the levels above, since the state at a charge of +1 misses being stable by 0.42 eV where it comes nearest. In that state, with one unpaired electron and 79% of the atoms' spin on one Sb and three O, it has 8 O at 2.13 to 3.11 Å and 1 B at 3.05 Å, where Rb had 7 O at 2.72 to 3.14 Å and 1 B at 3.32 Å, and lies 0.3 Å off the site, and one O atom has moved 2.0 Å towards the defect's site. Stiff modes rule the phonons' mean energy, and far softer ones the atoms' motion, so that Huang–Rhys factor can't be trusted. This isn't the light of a transition within Dy's own d or f shells, which wasn't calculated. The electron is taken from its band's edge, though by this method it first traps itself in this crystal, by 1.15 eV, which would lower the zero-phonon line by as much. In our tests in GaN, this method's emission peaks were 0.15 to 0.9 eV too low.", "The 4f electrons of Dy are held in the core, so any band edge, level or trapping that they would bring is left out. No run was made at a negative charge, since the search stops where PBEsol shows no level of the defect's own for more electrons, so such a state isn't ruled out.", "O₂ is taken as no richer than at 1000 K and 1 bar, and all else is at 0 K. With the Fermi level less than 1.50 eV above the valence-band top its energy is below zero, so it would form until it had pushed the Fermi level back.", "Only the nearest neighbours are listed, so longer bonds may be left out. HSE06 often makes so wide a gap too narrow, by a few tenths of an eV or, in the widest, by over 2 eV, so levels may lie further from one edge or both than is given, and one just inside the true gap may be missed. The edges' error also passes into the formation energies of charged states, and of those with a shallow or localised carrier."]}, "run_times": {"this_property": ["Our DFT code, r²SCAN single point (56 atoms, 16 k-points): 12 s on 16 vCPUs (Intel Xeon).", "Our DFT code, HSE06 single point with band energies (56 atoms, 8 k-points, bands at 1 k-point): 4.4 min on 32 vCPUs (Intel Xeon).", "Our DFT code, r²SCAN single point with band energies (56 atoms, 36 k-points, bands at 4 k-points): 16 s on 16 vCPUs (Intel Xeon).", "Our DFT code, r²SCAN DFPT Γ-point phonons, permittivity and Born charges with their ground state (56 atoms, 16 k-points, further k-points of its own for the field's response): 2.1 min on 16 vCPUs (AMD EPYC).", "pydefect, finite-size charge corrections, 11 runs: 2 to 4 s each on 4 vCPUs, summing to 29 s.", "Its runs, timed or not, include those on the perfect crystal, and any on an element, but not those behind its hull of competing phases."]}}